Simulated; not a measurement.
{"property": "how strain changes a point defect's energies", "host": "fcc Ag", "formula": "Ag", "defect": "P on a site of Ag", "symbol": "P_Ag", "method": "Plane-wave PAW DFT, in a supercell of 108 sites with 6×6×6 k-points, Methfessel–Paxton smearing of 0.2 eV and the defect's own symmetry, at 0 K and without vibrations, dispersion or spin–orbit coupling. It started on that site and was rattled and relaxed, and no other site was searched. PBEsol relaxed the atoms to 0.005 eV/Å without strain, and to 0.01 at each strain of the series. r²SCAN and RPBE each moved the atoms again, without strain. Each method has its own lattice and elastic constants, and its cutoff's middle is 390 eV in PBEsol, 450 eV in r²SCAN and 390 eV in RPBE. Each relaxed cell was searched for lower electronic states of that symmetry. A strained one starts from the unstrained structure and magnetic order, so another form may come lower under strain. Dipoles come from the stress less the perfect supercell's, averaged over the defect's own symmetry.", "known_error": "On about 4×4×4 k-points the main method (PBEsol, or RPBE in Fe, Co and Ni) missed 63 measured volumes of solutes and vacancies in elemental metals by just over 25% of their mean size on average, with every clear sign right, which narrowly fails a mark that was set beforehand. It was worst in iron and for both vacancies that were checked, whose contractions came out about twice the measured ones. No compound was checked. The series' departures from straight lines depend on the k-mesh, and are unsure.", "definitions": "Strain and stress are positive in tension. The conventional cell's a lies along x and its b in the plane of x and y, and tensors are listed as xx, yy, zz, yz, xz and xy. The elastic dipole is minus the formation energy's slope in the strain, with the atoms' chemical potentials fixed. The relaxation volume is that energy's slope in the pressure, where 1 Å³ is 6.24 meV/GPa. It's the crystal's change of volume at a fixed number of sites. An atom's listed neighbours are only its nearest, and may leave out bonds that are over about a tenth longer. Under biaxial strain the crystal is a film on the named plane with a free face, and under uniaxial stress a bar along the named direction with free sides, both by linear elasticity.", "notes": ["In this host even 6×6×6 k-points leave a solute's relaxation volume somewhat uncertain. "], "host_crystal": {"space_group": "Fm-3m", "a_b_c_Å": {"PBEsol": [4.054, 4.054, 4.054], "r²SCAN": [4.105, 4.105, 4.105], "RPBE": [4.211, 4.211, 4.211]}, "volume_per_atom_Å3": {"PBEsol": 16.65, "r²SCAN": 17.29, "RPBE": 18.67}, "bulk_modulus_GPa": {"PBEsol": 119, "r²SCAN": 103, "RPBE": 74}, "elastic_constants_in_PBEsol_GPa": {"C11": 144, "C12": 106, "C44": 53}}, "structure_in_PBEsol": {"point_group_within_0.04_Å": "m-3m", "in_words": "One P has 12 Ag at 2.85 Å, and lies on a site of Ag, which in the perfect crystal has 12 neighbours at a mean 2.87 Å.", "nearest_atoms_Å": ["P 0.00 0.00 0.00", "Ag 0.00 -2.02 2.02", "Ag -2.02 2.02 0.00", "Ag -2.02 0.00 2.02", "Ag 0.00 2.02 2.02", "Ag 2.02 -2.02 0.00", "Ag -2.02 0.00 -2.02", "Ag 0.00 2.02 -2.02", "Ag 2.02 2.02 0.00", "Ag 2.02 0.00 -2.02", "Ag -2.02 -2.02 0.00", "Ag 2.02 0.00 2.02", "Ag 0.00 -2.02 -2.02"]}, "Bader_charges_and_volumes_in_PBEsol": "P -0.28 e and 17.2 Å³", "elastic_dipole_eV": {"PBEsol": [-0.8, -0.8, -0.8, 0.0, 0.0, 0.0], "r²SCAN": [-0.9, -0.9, -0.9, 0.0, 0.0, 0.0], "RPBE": [-1.4, -1.4, -1.4, 0.0, 0.0, 0.0]}, "relaxation_volume_Å3": {"PBEsol": -1.1, "r²SCAN": -1.4, "RPBE": -3.1}, "slopes_of_the_formation_energy": {"meV_per_%_of_biaxial_strain": {"(1 1 1)": {"PBEsol": 9, "r²SCAN": 10, "RPBE": 17}}, "meV_per_%_of_strain_under_uniaxial_stress": {"[1 0 0]": {"PBEsol": 1, "r²SCAN": 1, "RPBE": 2}}}, "agreement_of_the_methods": "Each of the defect's volumes and slopes has 3 methods. Of the 2 that aren't close to zero, they agree on every sign, and their range is a median 57% of the largest size.", "series_in_PBEsol": {"hydrostatic_pressure": {"volume_change_%": [-1.5, 0.0, 1.5], "pressure_GPa": [1.87, 0.0, -1.7], "defect": {"change_in_formation_energy_meV": [-12, 0, 12], "mean_distance_from_P_to_its_12_nearest_Ag_Å": [2.835, 2.849, 2.864]}}, "biaxial_strain_on_(1 1 1)": {"strain_%": [-2.0, -1.0, 0.0, 1.0, 2.0], "stress_GPa": [-4.72, -2.18, 0.0, 1.84, 3.35], "volume_change_per_unit_strain": 1.12, "defect": {"change_in_formation_energy_meV": [-20, -6, 0, 14, 28], "mean_distance_from_P_to_its_12_nearest_Ag_Å": [2.828, 2.839, 2.849, 2.861, 2.873]}}, "uniaxial_stress_along_[1 0 0]": {"strain_%": [-1.0, 0.0, 1.0], "stress_GPa": [-0.51, 0.0, 0.56], "volume_change_per_unit_strain": 0.15, "defect": {"change_in_formation_energy_meV": [-2, 0, -1], "mean_distance_from_P_to_its_12_nearest_Ag_Å": [2.848, 2.849, 2.851]}}}, "run_times": ["PBEsol relaxation, in the DFT code (108 atoms): 123 s on 16 vCPUs (Intel Xeon).", "PBEsol relaxation and search for lower states of the perfect supercell, in the DFT code (108 atoms): 148 s on 16 vCPUs (AMD EPYC).", "PBEsol relaxation and search for lower states, in the DFT code (108 atoms): 381 s on 16 vCPUs (AMD EPYC).", "PBEsol relaxations and searches for lower states under strain of the perfect supercell, in the DFT code, 2 runs (108 atoms): 435 to 941 s each on 16 vCPUs (AMD EPYC).", "PBEsol relaxations and searches for lower states under strain, in the DFT code, 2 runs (108 atoms): 764 to 986 s each on 16 vCPUs (Intel Xeon).", "PBEsol relaxations and searches for lower states under strain of the perfect supercell, in the DFT code, in which at least one calculation stopped for want of memory (108 atoms): 2,046 s on 16 vCPUs (AMD EPYC).", "PBEsol relaxations and searches for lower states under strain of the perfect supercell, in the DFT code (108 atoms): 1,536 s on 32 vCPUs (Intel Xeon).", "PBEsol relaxations and searches for lower states under strain, in the DFT code, in which at least one calculation stopped for want of memory (108 atoms): 615 s on 16 vCPUs (Intel Xeon).", "PBEsol relaxations and searches for lower states under strain, in the DFT code (108 atoms): 1,018 s on 32 vCPUs (AMD EPYC).", "r²SCAN relaxation and search for lower states of the perfect supercell, in the DFT code (108 atoms): 431 s on 16 vCPUs (AMD EPYC).", "r²SCAN relaxation and search for lower states, in the DFT code (108 atoms): 615 s on 16 vCPUs (Intel Xeon).", "RPBE relaxation and search for lower states of the perfect supercell, in the DFT code (108 atoms): 187 s on 16 vCPUs (AMD EPYC).", "RPBE relaxation and search for lower states, in the DFT code (108 atoms): 291 s on 16 vCPUs (Intel Xeon)."]}